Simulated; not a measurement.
{"material": "amorphous Mg₀.₈Nd₀.₂O₁.₁ on GaN", "family": "amorphous insulators on GaN and silicon carbide", "design": {"channel": "GaN", "host": "Mg", "guest": "Nd", "share": 0.2, "nitrogen": 0}, "what": "band alignment of amorphous Mg₀.₈Nd₀.₂O₁.₁ on GaN(0001)", "method": "The line-up is the mean of 10 stacks in r²SCAN, and the insulator's edges are the median of 6 vibrating cells in dielectric-dependent PBE0. All were quenched with the learned potential PET-MAD. The channel's edges are HSE06's, with spin–orbit coupling. The code is our DFT code, but for the channel's lattice and spin–orbit shift and the permittivity, which are VASP's. The interfaces are abrupt, with no interlayer. A stack has a gap if r²SCAN gives it over 0.3 eV at its one k-point. The others are averaged in, and the barriers are unsound if they are the majority. The optical permittivity is from r²SCAN in VASP.", "check_against_measurements": {"summary": "Barriers for holes were compared with 18 photoemission values from three groups, mostly of simple oxides on GaN. A change of insulator within one group's values was 0.63 eV off, against 1.03 eV for predicting no change, but among the metal oxides alone it was hardly better than predicting no change. Barriers for electrons failed the same check (1.6 eV off, no better than no change), and oxynitrides, the interface's own dipole and the other properties are unchecked.", "properties": {"barrier for holes": {"bar": "missed, with an error in a change of 0.63 eV, where 0.5 was allowed and predicting no change gives 1.03", "least_change_taken_as_resolved": "0.65 eV"}}, "failed": {"barrier for electrons": "an error in a change of 1.63 eV, against a bar of 0.50 and 1.60 for predicting no change"}}, "known_limit": "Against 12 measured cases on GaN and SiC, ten of this method's conduction edges were within about 0.8 eV, as often high as low. MgO's was about 3 eV too low, and that of an oxide of Al and Ti 1.5 eV too high. So a change in the barrier for electrons between insulators was no better than predicting none. Where our DFT code holds a lanthanide's 4f shell in the core, it uses pslibrary's PAW files with an added f projector. That projector was set by agreement with VASP, so a repeat in VASP isn't wholly independent.", "caveats": ["The learned potential treated Nd as La. DFT has Nd with its 4f shell in the core, so the edges leave out any 4f levels.", "By our own rule, a cell is partly crystallised if its cations' strongest Bragg peak is over half a perfect crystal's. Glassy ones have 0.15 to 0.4 of it, and some lie between.", "The hybrid's gaps of these glasses can miss those of real films by about 2 eV either way. Silica's is 9.9 eV against a measured 8.9 (Afanas'ev and Stesmans, 2000), and MgO's barriers on GaN are 2.3 eV for holes and 0.1 for electrons, against a measured 1.2 and 2.8 (Supardan and colleagues, 2019)."], "why_null": "On GaN, this method put the conduction edge about 3 eV too low for MgO, and 1.5 eV too high for an oxide of Al and Ti, so it gives no barrier for electrons for insulators like those.", "against_photoemission": "This very pair wasn't compared. In the check's MgO on GaN, the insulator's conduction edge over the channel's valence edge is 2.91 eV below one group's measured value, and the barrier for holes is 1.12 eV above one group's measured value. This design may miss by another amount.", "percent_of_stacks_with_a_gap": 100.0, "channel_gap_ev": 3.154, "values": {"electron_barrier_ev": null, "hole_barrier_ev": 1.503, "insulator_gap_ev": 5.478, "density_g_cm3": 4.104, "optical_permittivity": 3.27}, "standard_errors_of_sampling": {"electron_barrier_ev": null, "hole_barrier_ev": 0.075, "insulator_gap_ev": 0.063, "density_g_cm3": 0.022, "optical_permittivity": 0.016}, "partly_crystallised_but_counted_with_the_rest": {"stacks": "1 of 10", "cells_of_the_glass": "0 of 6"}, "definitions": "The barrier for holes is the channel's valence edge less the insulator's, and that for electrons is the insulator's conduction edge less the channel's. By our own rule, the glass's valence edge passes over one filled level for every 20 anions, which in oxides usually puts it 0.2 to 0.7 eV under the highest, and with nitrogen can put it further. Its conduction edge passes over up to as many empty levels that are spread over fewer than ten atoms.", "run_times": ["r²SCAN and HSE06 on the channel's crystal in our DFT code (4 atoms): 11 s on 16 vCPUs (Intel Xeon).", "melt, quench and vibrations of the glass with PET-MAD, 6 runs (126 atoms): 2,586 to 3,061 s each on 4 vCPUs (AMD EPYC).", "r²SCAN relaxation of the glass in our DFT code, 6 runs (126 atoms): 118 to 537 s each on 16 vCPUs (AMD EPYC, Intel Xeon).", "levels of the glass in our DFT code, once with HSE06 and twice with dielectric-dependent PBE0, 6 runs (126 atoms): 333 to 636 s each on 16 vCPUs (AMD EPYC, Intel Xeon).", "melt and quench of the insulator on the channel with PET-MAD, 10 runs (303 atoms): 688 to 2,067 s each on 16 vCPUs (AMD EPYC, Intel Xeon).", "r²SCAN relaxation of the stack in our DFT code, 10 runs (393 atoms): 474 to 1,076 s each on 16 vCPUs (AMD EPYC, Intel Xeon)."]}